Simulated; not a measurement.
{"formula": "LaV3O9", "space_group": "P2_1/m", "property": "point defect", "of": {"defect": "O vacancy", "site": ["O", "2e", 0.0654, 0.25, 0.3532]}, "method": {"name": "DD-RSH-CAM supercell at one k-point, with the atoms held where r²SCAN left them after a search in PBEsol, and corrected for its size", "program": "Our DFT code for the hybrid's energies, with VASP 6.6.1 for the search and the defect's orbitals, our DFT code for the band gap and the permittivities, and pydefect 0.10.1 for the correction", "known_error": "Seven anion vacancies' levels were 0.2 eV from measured ones on average. Those checks against measurement, and any on this hybrid's levels in the notes, took its energies from VASP, and weren't repeated with our DFT code's, which are used here."}, "notes": ["The remaining notes are on the crystal's structure and ground state.", "In our tests on thirteen oxides of pentavalent V, the gap in r²SCAN was from 13% narrower than the measured one to 30% wider, and more often wider."], "caution": "Some of these results are doubtful; see the notes after them.", "values": {"host_band_gap_eV": 5.67, "stable_charges": [2, 1, 0], "further_charges_may_be_stable": true, "transition_levels": [{"charges": "+2/+1", "above_valence_band_eV": 2.22, "below_conduction_band_eV": 3.45}, {"charges": "+1/0", "above_valence_band_eV": null, "below_conduction_band_eV": null}]}, "structure": {"cell": {"a": 4.974, "b": 9.489, "c": 7.44, "beta": 100.25}, "sites": [["La", "2e", 0.0784, 0.25, 0.0009], ["V", "2e", 0.7358, 0.25, 0.3487], ["V", "4f", 0.4441, 0.5725, 0.3011], ["O", "2e", 0.0654, 0.25, 0.3532], ["O", "2e", 0.6141, 0.25, 0.125], ["O", "2e", 0.7165, 0.25, 0.723], ["O", "4f", 0.2227, 0.0089, 0.1442], ["O", "4f", 0.2817, 0.1096, 0.7815], ["O", "4f", 0.3883, 0.5926, 0.5598]], "relaxed_in": "r²SCAN", "starting_structure": "a calculated one from the Materials Project"}, "ground_state": {"method": "r²SCAN", "program": "our DFT code", "energy_above_hull_meV_per_atom": 14, "magnetic_order": "none"}, "notes_on_the_results": {"notes": ["Charges from +2 to −2 were calculated, in a supercell of 78 atoms whose images lie 9.5 Å apart. There, at one mean-value k-point, away from Γ, VASP relaxed 13 defect structures with PBEsol, and then, with r²SCAN, the best at each charge that the defect held. A relaxation stops, often at its first step in the second functional, once it is predicted to gain under 4 meV more in the first or 8 meV in the second, and that gain is counted. One that runs out of steps may have up to 50 meV left. The size correction (after Kumagai and Oba) uses a static permittivity of 10 to 20 by axis. Of three sites it is on the one that is lowest at a charge of +2, by 0.52 and 1.39 eV in PBEsol. Its other charges were started only there, and on another site its levels may differ. Of the six sites that O has, only three were calculated.", "VASP then ran DD-RSH-CAM on three of the defect's structures and on the perfect cell, with the atoms held. Those are the states that were stable in r²SCAN or might become so, and the hybrid hasn't tested any other charge. The valence-band top is the perfect cell's highest level, moved by r²SCAN's step from its k-point to the true top, and the gap of 5.7 eV is DD-RSH-CAM's by our DFT code. DD-RSH-CAM's share of exact exchange falls from 100% at short range to 23% at long range, which is the inverse of the crystal's electronic permittivity, and is half way between at 0.3 Å. Where a band edge is made of d levels whose shell isn't full, DD-RSH-CAM's gap can be far too wide: by 1 to 3 eV in the monoxides from MnO to NiO (Liu et al., 2020, J. Phys.: Condens. Matter 32, 015502). In our tests it is 0.7 eV too wide in TiO₂, whose shell is empty, and in LiCoO₂, whose cobalt has no moment, it is 6.5 eV where HSE06 gives 4.2. Our DFT code then ran each of VASP's DD-RSH-CAM supercells again, with its own PAW files, starting from VASP's spins, and sought no other spin. The hybrid's energies and forces, the potentials for its size corrections and the perfect cell's levels are all our DFT code's. VASP's runs give only the shapes and heights of the defect's orbitals, which decide whether a state counts, and the atoms' shares of the spin.", "As the Fermi level rises through the gap, the defect's charge seems to go from +2 to +1, then 0. (+2/+1) lies 2.22 eV above the valence-band top and 3.45 eV below the conduction-band bottom. No negative state was found to be stable in the gap.", "At a charge of +2, one O atom nearby moves 2.5 Å, into the empty site (so that the vacancy is then on that atom's site), and then has 1 V at 1.63 Å. At a charge of +1, with one unpaired electron and 80% of the atoms' spin on one V, one O atom nearby moves 2.5 Å, into the empty site (so that the vacancy is then on that atom's site), and then has 1 V at 1.64 Å. At a charge of 0, with two unpaired electrons and 90% of the atoms' spin on one V, one O atom nearby moves 2.3 Å, into the empty site (so that the vacancy is then on that atom's site), and then has 1 V at 1.68 Å and 1 La at 2.45 Å.", "At a charge of 0, DD-RSH-CAM leaves a force of 3.7 eV/Å, net of any in the perfect cell, on an atom, so that state might gain up to some tenths of an eV by relaxing.", "Each charge's spin was chosen in PBEsol, at a k-point that splits degenerate levels, so a higher one may be the true one. At a charge of +2, +1 and 0 the vacancy has moved from the site that is named to a neighbouring one, which may be of another kind. Only the nearest neighbours are listed, so longer bonds may be left out.", "The study in r²SCAN has these doubts, which the hybrid hasn't tested. A separate search, for the crystal's neutral vacancies, which our DFT code relaxed from a learned potential's guesses, found this defect lower, with a formation energy at the valence-band top of 1.84 eV at a charge of 0, though perhaps on another site. So a stable charge or a level may be missing or wrong here.", "At some charges this defect may have a lower structure than the one that is described here, on this site or another. So the values that this is likeliest to change aren't given, and the others are for the structures that were found."]}, "run_times": {"this_property": ["Our DFT code, r²SCAN DFPT permittivity and Born charges with their ground state (26 atoms, 48 k-points, further k-points of its own for the field's response): 35 s on 16 vCPUs (Intel Xeon).", "Our DFT code, RPA@r²SCAN dielectric matrix at one q-point with its ground state (26 atoms, 2 k-points, 1,442 empty bands, 150 eV screening cutoff): 75 s on 16 vCPUs (AMD EPYC).", "Our DFT code, DD-RSH-CAM single point (26 atoms, 24 k-points): 2.0 min on 16 vCPUs (AMD EPYC).", "Our DFT code, DD-RSH-CAM's screened stand-in single point with band energies (26 atoms, 24 k-points, bands at 3 k-points): 3.2 min on 16 vCPUs (AMD EPYC).", "Our DFT code, r²SCAN single point (26 atoms, 24 k-points): 10 s on 4 vCPUs (AMD EPYC).", "Our DFT code, HSE06 single point with band energies (26 atoms, 24 k-points, bands at 3 k-points): 2.2 min on 16 vCPUs (AMD EPYC).", "Our DFT code, r²SCAN single point with band energies (26 atoms, 63 k-points, bands at 4 k-points): 9 s on 16 vCPUs (AMD EPYC).", "Our DFT code, r²SCAN DFPT Γ-point phonons, permittivity and Born charges with their ground state (26 atoms, 48 k-points, further k-points of its own for the field's response): 98 s on 16 vCPUs (AMD EPYC).", "pydefect, finite-size charge corrections, 17 runs: 1 to 3 s each on 4 vCPUs (AMD EPYC), summing to 43 s.", "Our DFT code, DD-RSH-CAM single point of a supercell, 4 runs (1 k-point): from 8.1 min (77 atoms) to 13 min (77 atoms, spin-polarised) on 4 vCPUs (Intel Xeon), summing to 42 min.", "Its runs, timed or not, include those on the perfect crystal, and the semilocal search for the defect's structures."]}}